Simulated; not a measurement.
{"formula": "TiS2", "space_group": "R-3m", "property": "core-level shift in X-ray photoemission", "of": {"line": "S 2p", "reference": "2H-TaS₂, in space group 194"}, "method": {"name": "r²SCAN without spin–orbit coupling, with a core electron taken out of one atom in a supercell of 48 atoms, and the valence electrons relaxed (ΔSCF). Our own script subtracts the reference crystal's result", "program": "VASP 6.6.1, with our DFT code and pydefect 0.10.1 for a charged supercell's images", "known_error": "In our tests on 31 lines of mostly covalent crystals with a gap and no oxygen or halogen, it missed the measured shifts by 0.3 eV on average, usually too high, and by about 0.9 in diamond, AlN and ZnS, while in ionic oxides most shifts were about 1 eV too high."}, "notes": ["The hole leaves the supercell charged. The screening part includes a correction of +0.16 eV for its periodic images, with the electrons' permittivity of 5.8 to 18.6 that our DFT code gives in r²SCAN.", "Counted from the valence band's top, as the known error's measurements of such crystals are too, a shift tells as much of that top as of the atom's charge. Counted from the Fermi level, as most spectra are, the line would lie higher by up to that top's real distance from the conduction band. The top is r²SCAN's, whose error differs between kinds of state, so a small shift between two crystals with unlike tops may be the functional's.", "A positive shift is a higher binding energy than the reference's. The initial-state part is from the level's depth in the ground state, and the screening part is positive where the hole is screened less well than in the reference. Satellites, vibrations and surfaces are left out.", "The level's depth is from the crystal's own cell, and the screening part from two runs of the supercell with the same settings, with the hole and without. There the hole's atom is a species of its own, and the others may have softer PAW files.", "The reference was calculated at its measured structure."], "caution": "The crystal's structure or ground state is in some doubt; see the notes after the results.", "structure": {"cell": {"a": 3.41, "c": 18.91}, "sites": [["Ti", "3a", 0, 0, 0], ["S", "6c", 0, 0, 0.4076]], "relaxed_in": "r²SCAN+rVV10", "starting_structure": "a calculated one from the Materials Project"}, "values": {"binding_energy_from_the_valence_band_top_eV": 160.72, "binding_energy_shift_eV": -0.09, "initial_state_part_eV": -0.17, "screening_part_eV": 0.08, "counted_from": "the valence band's top", "reference_counted_from": "the Fermi level"}, "ground_state": {"method": "r²SCAN+rVV10", "program": "our DFT code", "energy_above_hull_meV_per_atom": 27, "magnetic_order": "none"}, "notes_on_the_results": {"notes": ["The remaining notes are on the crystal's structure and ground state.", "The crystal's relaxation moved far from the starting structure.", "The crystal lies 27 meV per atom above another structure of this formula, one from the Materials Project in space group P-3m1.", "In r²SCAN+rVV10, a gap as narrow as this crystal's is often half the real one, or less."]}, "run_times": {"this_property": ["Our DFT code, r²SCAN DFPT permittivity and Born charges with their ground state (3 atoms, 500 k-points, 1,372-point k-mesh for the density and further k-points of its own for the field's response): 28 s on 4 vCPUs (AMD EPYC).", "pydefect, image-charge correction: 2 s on 4 vCPUs (Intel Xeon).", "Its runs, timed or not, include those on its reference."]}}